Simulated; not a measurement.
{"material": "amorphous SiTiO₄ on 3C-SiC", "family": "amorphous insulators on silicon, germanium and other cubic channels", "design": {"channel": "3C-SiC", "host": "Si", "guest": "Ti", "share": 0.5, "nitrogen": 0}, "what": "one periodic stack of amorphous SiTiO₄ and 3C-SiC(001), with two interfaces", "formula": "Ti15C60O80Si85", "method": "A stack is periodic, with two abrupt interfaces on 3C-SiC(001), and has no native oxide, interlayer, hydrogen or fixed charge. Both of the channel's faces end in Si. The insulator has just enough extra anions to take the electrons of the faces' cut bonds. The insulator was melted and quenched between the faces by the learned potential PET-MAD, with every mass set to 25 u, under restraints that keep the channel whole, its back bonds free of anions, the anions apart and the film unpolarised. Then r²SCAN relaxed it for up to about eight steps at one k-point, with the channel's inner planes held, and lined up the two sides by the potentials at their atoms. The insulator's edges are medians over 6 cells of the glass alone, which PET-MAD quenched and r²SCAN relaxed. They are from PBE0 with 1/ε∞ of exact exchange, in one snapshot of PET-MAD's zero-point and 300 K vibrations. The channel's edges are HSE06's at r²SCAN's lattice, with the valence edge raised as spin–orbit coupling raises r²SCAN's. The code is our DFT code, but for the channel's lattice and spin–orbit shift and the glass's ε∞, which are VASP's.", "check_against_measurements": {"summary": "This method failed its check, against internal photoemission from one group on 12 channels and photoemission from seven groups on silicon. Between channels, a change in the insulator's conduction edge over the channel's valence edge was 0.68 eV off (root mean square), where 0.5 was allowed and predicting no change gives 0.70. A change of insulator was 0.69 eV off for electrons, against 0.64, and 0.87 for holes, against 0.92. Without silica, both were about twice as far off as predicting no change. Against internal photoemission, the conduction edges of insulators other than silica lay 0.5 eV too low on silicon, on average, and 0.5 eV too high on germanium. Barriers for holes were 0.7 eV too high on average, and Al₂O₃'s and HfO₂'s on silicon 0.9 to 2.3 eV too high. Nine of the alloy channels weren't compared, SiGe among them. The channel's gap, which the barrier for electrons subtracts, is unchecked, as are the density, the permittivity and the bonds.", "properties": {}}, "caveats": ["The potential feels no long-range field, and it sets where the ions near the interface end up, and so the interface's dipole. Melting eight pairs again in r²SCAN moved their mean barriers by up to 0.7 eV, and the standard errors leave that out.", "A stack has a gap if r²SCAN gives it over 0.3 eV at its one k-point. The others are averaged in, and the mean is unsound if they are the majority.", "By our own rule, a cell is partly crystallised if its cations' strongest Bragg peak is over half a perfect crystal's. Glassy ones have 0.15 to 0.4 of it, and some lie between.", "The hybrid's gaps of these glasses can miss those of real films by about 2 eV either way. Silica's is 9.9 eV against a measured 8.9 (Afanas'ev and Stesmans, 2000)."], "against_photoemission": "This very pair wasn't compared. In the check's SiO₂ on 3C-SiC, the insulator's conduction edge over the channel's valence edge is within 0.1 eV of one group's measured value, and the barrier for holes is 1.09 eV above what follows from that group's gap of the insulator. This design may miss by another amount.", "this_stack": {"electron_barrier_ev": 1.746, "hole_barrier_ev": 2.611, "r2scan_gap_at_one_k_point_ev": 2.442}, "mean_of_all_stacks": {"electron_barrier_ev": 1.891, "hole_barrier_ev": 2.466, "percent_with_a_gap": 100.0}, "partly_crystallised": false, "strongest_bragg_peak_of_the_cations": 0.324, "mean_atom_of_the_channel_faces": {"bonds_to_insulator_anions": 2.0, "bonds_to_insulator_cations": 0.0, "bonds_along_the_face": 0.0, "share_with_under_four_bonds": 0.0}, "largest_force_left_ev_angstrom": 0.132, "quench_ps": 14.1, "structure_from_learned_potential": {"lattice_angstrom": [[8.708, 4.354, 0.0], [-4.354, 8.708, 0.0], [0.0, 0.0, 32.271]], "sites_fractional": [["Si", 0.0017, 0.0031, 0.4026], ["Si", 0.2972, 0.1029, 0.4021], ["Si", 0.2267, 0.4084, 0.4083], ["Si", 0.513, 0.5076, 0.4015], ["Si", 0.4315, 0.821, 0.4108], ["Si", 0.7179, 0.9062, 0.4015], ["Si", 0.5824, 0.1953, 0.4012], ["Si", 0.8633, 0.2943, 0.4076], ["Si", 0.7895, 0.5976, 0.4011], ["Si", 0.0676, 0.7011, 0.4114], ["C", 0.2503, 0.2579, 0.3715], ["C", 0.3546, 0.9498, 0.3722], ["C", 0.4523, 0.6614, 0.3733], ["C", 0.5467, 0.3518, 0.3691], ["C", 0.6496, 0.0506, 0.3691], ["C", 0.7527, 0.7515, 0.3688], ["C", 0.844, 0.4449, 0.3709], ["C", 0.945, 0.1567, 0.3727], ["C", 0.0491, 0.8475, 0.3719], ["C", 0.1494, 0.5542, 0.377], ["Si", 0.0976, 0.2048, 0.3384], ["Si", 0.202, 0.8968, 0.3387], ["Si", 0.2993, 0.6057, 0.3398], ["Si", 0.3981, 0.3019, 0.3362], ["Si", 0.5001, 0.9988, 0.3366], ["Si", 0.6002, 0.7034, 0.3369], ["Si", 0.6983, 0.3984, 0.336], ["Si", 0.7997, 0.1021, 0.3367], ["Si", 0.9026, 0.7997, 0.3365], ["Si", 0.0002, 0.4979, 0.3393], ["C", 0.15, 0.05, 0.3036], ["C", 0.45, 0.15, 0.3036], ["C", 0.35, 0.45, 0.3036], ["C", 0.65, 0.55, 0.3036], ["C", 0.55, 0.85, 0.3036], ["C", 0.85, 0.95, 0.3036], ["C", 0.75, 0.25, 0.3036], ["C", 0.05, 0.35, 0.3036], ["C", 0.95, 0.65, 0.3036], ["C", 0.25, 0.75, 0.3036], ["Si", 0.0, 0.0, 0.2698], ["Si", 0.3, 0.1, 0.2698], ["Si", 0.2, 0.4, 0.2698], ["Si", 0.5, 0.5, 0.2698], ["Si", 0.4, 0.8, 0.2698], ["Si", 0.7, 0.9, 0.2698], ["Si", 0.6, 0.2, 0.2698], ["Si", 0.9, 0.3, 0.2698], ["Si", 0.8, 0.6, 0.2698], ["Si", 0.1, 0.7, 0.2698], ["C", 0.25, 0.25, 0.2361], ["C", 0.35, 0.95, 0.2361], ["C", 0.45, 0.65, 0.2361], ["C", 0.55, 0.35, 0.2361], ["C", 0.65, 0.05, 0.2361], ["C", 0.75, 0.75, 0.2361], ["C", 0.85, 0.45, 0.2361], ["C", 0.95, 0.15, 0.2361], ["C", 0.05, 0.85, 0.2361], ["C", 0.15, 0.55, 0.2361], ["Si", 0.1, 0.2, 0.2024], ["Si", 0.2, 0.9, 0.2024], ["Si", 0.3, 0.6, 0.2024], ["Si", 0.4, 0.3, 0.2024], ["Si", 0.5, 1.0, 0.2024], ["Si", 0.6, 0.7, 0.2024], ["Si", 0.7, 0.4, 0.2024], ["Si", 0.8, 0.1, 0.2024], ["Si", 0.9, 0.8, 0.2024], ["Si", 1.0, 0.5, 0.2024], ["C", 0.15, 0.05, 0.1687], ["C", 0.45, 0.15, 0.1687], ["C", 0.35, 0.45, 0.1687], ["C", 0.65, 0.55, 0.1687], ["C", 0.55, 0.85, 0.1687], ["C", 0.85, 0.95, 0.1687], ["C", 0.75, 0.25, 0.1687], ["C", 0.05, 0.35, 0.1687], ["C", 0.95, 0.65, 0.1687], ["C", 0.25, 0.75, 0.1687], ["Si", 0.0, 0.0, 0.1349], ["Si", 0.3, 0.1, 0.1349], ["Si", 0.2, 0.4, 0.1349], ["Si", 0.5, 0.5, 0.1349], ["Si", 0.4, 0.8, 0.1349], ["Si", 0.7, 0.9, 0.1349], ["Si", 0.6, 0.2, 0.1349], ["Si", 0.9, 0.3, 0.1349], ["Si", 0.8, 0.6, 0.1349], ["Si", 0.1, 0.7, 0.1349], ["C", 0.25, 0.25, 0.1012], ["C", 0.35, 0.95, 0.1012], ["C", 0.45, 0.65, 0.1012], ["C", 0.55, 0.35, 0.1012], ["C", 0.65, 0.05, 0.1012], ["C", 0.75, 0.75, 0.1012], ["C", 0.85, 0.45, 0.1012], ["C", 0.95, 0.15, 0.1012], ["C", 0.05, 0.85, 0.1012], ["C", 0.15, 0.55, 0.1012], ["Si", 0.0969, 0.195, 0.0663], ["Si", 0.2011, 0.8975, 0.0683], ["Si", 0.3, 0.5996, 0.0688], ["Si", 0.3992, 0.3016, 0.068], ["Si", 0.5025, 0.0041, 0.0668], ["Si", 0.5992, 0.7037, 0.0691], ["Si", 0.6974, 0.3998, 0.068], ["Si", 0.7988, 0.1003, 0.0645], ["Si", 0.9021, 0.7994, 0.0679], ["Si", 0.0009, 0.4932, 0.0684], ["C", 0.1506, 0.0426, 0.0334], ["C", 0.4493, 0.1554, 0.0329], ["C", 0.3472, 0.4521, 0.035], ["C", 0.6479, 0.5546, 0.0371], ["C", 0.5533, 0.8525, 0.0338], ["C", 0.8539, 0.9476, 0.0294], ["C", 0.74, 0.2524, 0.0304], ["C", 0.0431, 0.3416, 0.0311], ["C", 0.9551, 0.6448, 0.0374], ["C", 0.2526, 0.7473, 0.0352], ["Si", 0.0189, 0.9655, 0.9973], ["Si", 0.2997, 0.0996, 0.0011], ["Si", 0.2007, 0.3931, 0.0016], ["Si", 0.4949, 0.5207, 0.004], ["Si", 0.3992, 0.8058, 0.0023], ["Si", 0.707, 0.8714, 0.9985], ["Si", 0.5772, 0.2342, 0.9956], ["Si", 0.88, 0.3184, 0.996], ["Si", 0.8031, 0.5978, 0.0069], ["Si", 0.1062, 0.68, 0.0037], ["Si", 0.6181, 0.0432, 0.7376], ["O", 0.0501, 0.1441, 0.5629], ["O", 0.6091, 0.5079, 0.708], ["O", 0.8583, 0.9546, 0.4272], ["O", 0.0353, 0.9777, 0.7902], ["Si", 0.6239, 0.4742, 0.5331], ["Ti", 0.2424, 0.5873, 0.6489], ["O", 0.0588, 0.8137, 0.9774], ["O", 0.9946, 0.2126, 0.8848], ["O", 0.3232, 0.4741, 0.693], ["O", 0.5528, 0.1618, 0.9508], ["O", 0.8236, 0.6285, 0.7543], ["Ti", 0.9857, 0.7381, 0.6679], ["O", 0.8526, 0.2385, 0.9528], ["O", 0.8497, 0.472, 0.9782], ["O", 0.7533, 0.0967, 0.8903], ["Ti", 0.2818, 0.8742, 0.5934], ["O", 0.3575, 0.8278, 0.4554], ["O", 0.6095, 0.7689, 0.6332], ["O", 0.2682, 0.0845, 0.6003], ["O", 0.123, 0.8231, 0.5588], ["O", 0.2221, 0.5811, 0.518], ["O", 0.5436, 0.3893, 0.9774], ["O", 0.4505, 0.7701, 0.6996], ["O", 0.3993, 0.238, 0.661], ["Ti", 0.2183, 0.1154, 0.5404], ["O", 0.2956, 0.6702, 0.7641], ["O", 0.1438, 0.5179, 0.6056], ["O", 0.921, 0.6384, 0.4284], ["O", 0.9256, 0.6653, 0.5512], ["O", 0.8378, 0.6233, 0.6755], ["Si", 0.7607, 0.3906, 0.8316], ["Ti", 0.0756, 0.5506, 0.5529], ["Ti", 0.4633, 0.2784, 0.7885], ["O", 0.4873, 0.4841, 0.5054], ["Si", 0.658, 0.2446, 0.6], ["O", 0.8038, 0.168, 0.5945], ["Ti", 0.8797, 0.2388, 0.752], ["O", 0.2516, 0.2474, 0.9777], ["O", 0.1491, 0.0566, 0.4226], ["Si", 0.0886, 0.8682, 0.8241], ["O", 0.6034, 0.3757, 0.8146], ["Si", 0.4049, 0.1172, 0.6281], ["O", 0.7625, 0.727, 0.9793], ["O", 0.7756, 0.0821, 0.7477], ["Si", 0.7741, 0.5373, 0.7139], ["O", 0.6311, 0.602, 0.5664], ["O", 0.1994, 0.7712, 0.6383], ["Si", 0.8904, 0.1115, 0.555], ["Si", 0.8799, 0.3487, 0.4989], ["Si", 0.5327, 0.8652, 0.6669], ["O", 0.1535, 0.5392, 0.978], ["Ti", 0.3826, 0.8295, 0.749], ["O", 0.9299, 0.342, 0.4509], ["Ti", 0.2214, 0.8526, 0.4956], ["O", 0.1132, 0.6046, 0.6915], ["O", 0.3497, 0.9513, 0.9779], ["O", 0.8542, 0.2804, 0.8061], ["O", 0.0438, 0.1801, 0.731], ["Si", 0.8405, 0.2336, 0.9024], ["O", 0.5862, 0.8602, 0.4285], ["Ti", 0.2217, 0.5155, 0.7435], ["O", 0.4483, 0.6618, 0.9783], ["Ti", 0.0775, 0.999, 0.7363], ["O", 0.2602, 0.8911, 0.8261], ["Ti", 0.5005, 0.4083, 0.6716], ["O", 0.0538, 0.494, 0.7708], ["O", 0.0314, 0.0526, 0.9552], ["O", 0.0031, 0.4022, 0.5288], ["O", 0.027, 0.7219, 0.8102], ["O", 0.9847, 0.8759, 0.7043], ["O", 0.7635, 0.3614, 0.8814], ["O", 0.4115, 0.9522, 0.6429], ["O", 0.2585, 0.9553, 0.7336], ["O", 0.6512, 0.5522, 0.4269], ["O", 0.4842, 0.9575, 0.8743], ["O", 0.4035, 0.741, 0.5827], ["O", 0.4514, 0.543, 0.63], ["O", 0.7576, 0.4603, 0.5037], ["O", 0.8732, 0.9453, 0.5494], ["O", 0.6223, 0.9808, 0.6902], ["O", 0.327, 0.3861, 0.7716], ["O", 0.5343, 0.1889, 0.7432], ["Si", 0.3498, 0.0139, 0.8501], ["O", 0.8392, 0.1946, 0.5141], ["O", 0.0316, 0.908, 0.8698], ["Ti", 0.078, 0.0565, 0.9004], ["O", 0.1162, 0.7599, 0.4555], ["O", 0.2548, 0.0754, 0.8877], ["O", 0.4405, 0.1514, 0.4272], ["O", 0.8417, 0.5356, 0.8271], ["Si", 0.955, 0.8173, 0.5698], ["Ti", 0.3094, 0.4319, 0.4943], ["O", 0.538, 0.9274, 0.7655], ["O", 0.5403, 0.1272, 0.5998], ["O", 0.6467, 0.3364, 0.6416], ["Si", 0.5333, 0.6603, 0.6021], ["O", 0.3334, 0.9475, 0.5391], ["O", 0.661, 0.9285, 0.9543], ["O", 0.3916, 0.1397, 0.82], ["O", 0.3797, 0.4642, 0.4294], ["O", 0.9341, 0.818, 0.6191], ["O", 0.1431, 0.0161, 0.4959], ["Si", 0.938, 0.5962, 0.7902], ["O", 0.2939, 0.2797, 0.5261], ["Ti", 0.5995, 0.0323, 0.9134], ["O", 0.716, 0.2397, 0.4278], ["O", 0.1776, 0.3718, 0.4543], ["O", 0.8322, 0.3811, 0.7203], ["O", 0.6214, 0.3378, 0.5607]]}, "structure_after_r2scan": {"lattice_angstrom": [[8.708, 4.354, 0.0], [-4.354, 8.708, 0.0], [0.0, 0.0, 32.271]], "sites_fractional": [["Si", 0.0019, 0.0025, 0.4021], ["Si", 0.2983, 0.1021, 0.4019], ["Si", 0.2278, 0.4048, 0.4081], ["Si", 0.5138, 0.5069, 0.4011], ["Si", 0.4341, 0.8167, 0.409], ["Si", 0.718, 0.9061, 0.401], ["Si", 0.5848, 0.1956, 0.401], ["Si", 0.8663, 0.2926, 0.4059], ["Si", 0.7901, 0.5973, 0.4007], ["Si", 0.0691, 0.6982, 0.4114], ["C", 0.2512, 0.2565, 0.3712], ["C", 0.3551, 0.9487, 0.3721], ["C", 0.4536, 0.6596, 0.3725], ["C", 0.5474, 0.3514, 0.369], ["C", 0.6503, 0.0509, 0.3689], ["C", 0.7529, 0.7512, 0.3686], ["C", 0.8446, 0.4447, 0.3706], ["C", 0.9458, 0.1553, 0.3718], ["C", 0.0503, 0.846, 0.3722], ["C", 0.1498, 0.5518, 0.3774], ["Si", 0.0985, 0.204, 0.3382], ["Si", 0.2021, 0.8966, 0.3387], ["Si", 0.2996, 0.6043, 0.3397], ["Si", 0.3986, 0.3017, 0.3362], ["Si", 0.5007, 0.9988, 0.3366], ["Si", 0.601, 0.7033, 0.3366], ["Si", 0.6986, 0.3983, 0.336], ["Si", 0.7999, 0.102, 0.3365], ["Si", 0.903, 0.7992, 0.3366], ["Si", 0.0005, 0.4978, 0.3393], ["C", 0.15, 0.05, 0.3036], ["C", 0.45, 0.15, 0.3036], ["C", 0.35, 0.45, 0.3036], ["C", 0.65, 0.55, 0.3036], ["C", 0.55, 0.85, 0.3036], ["C", 0.85, 0.95, 0.3036], ["C", 0.75, 0.25, 0.3036], ["C", 0.05, 0.35, 0.3036], ["C", 0.95, 0.65, 0.3036], ["C", 0.25, 0.75, 0.3036], ["Si", 0.0, 0.0, 0.2698], ["Si", 0.3, 0.1, 0.2698], ["Si", 0.2, 0.4, 0.2698], ["Si", 0.5, 0.5, 0.2698], ["Si", 0.4, 0.8, 0.2698], ["Si", 0.7, 0.9, 0.2698], ["Si", 0.6, 0.2, 0.2698], ["Si", 0.9, 0.3, 0.2698], ["Si", 0.8, 0.6, 0.2698], ["Si", 0.1, 0.7, 0.2698], ["C", 0.25, 0.25, 0.2361], ["C", 0.35, 0.95, 0.2361], ["C", 0.45, 0.65, 0.2361], ["C", 0.55, 0.35, 0.2361], ["C", 0.65, 0.05, 0.2361], ["C", 0.75, 0.75, 0.2361], ["C", 0.85, 0.45, 0.2361], ["C", 0.95, 0.15, 0.2361], ["C", 0.05, 0.85, 0.2361], ["C", 0.15, 0.55, 0.2361], ["Si", 0.1, 0.2, 0.2024], ["Si", 0.2, 0.9, 0.2024], ["Si", 0.3, 0.6, 0.2024], ["Si", 0.4, 0.3, 0.2024], ["Si", 0.5, 1.0, 0.2024], ["Si", 0.6, 0.7, 0.2024], ["Si", 0.7, 0.4, 0.2024], ["Si", 0.8, 0.1, 0.2024], ["Si", 0.9, 0.8, 0.2024], ["Si", 1.0, 0.5, 0.2024], ["C", 0.15, 0.05, 0.1687], ["C", 0.45, 0.15, 0.1687], ["C", 0.35, 0.45, 0.1687], ["C", 0.65, 0.55, 0.1687], ["C", 0.55, 0.85, 0.1687], ["C", 0.85, 0.95, 0.1687], ["C", 0.75, 0.25, 0.1687], ["C", 0.05, 0.35, 0.1687], ["C", 0.95, 0.65, 0.1687], ["C", 0.25, 0.75, 0.1687], ["Si", 0.0, 0.0, 0.1349], ["Si", 0.3, 0.1, 0.1349], ["Si", 0.2, 0.4, 0.1349], ["Si", 0.5, 0.5, 0.1349], ["Si", 0.4, 0.8, 0.1349], ["Si", 0.7, 0.9, 0.1349], ["Si", 0.6, 0.2, 0.1349], ["Si", 0.9, 0.3, 0.1349], ["Si", 0.8, 0.6, 0.1349], ["Si", 0.1, 0.7, 0.1349], ["C", 0.25, 0.25, 0.1012], ["C", 0.35, 0.95, 0.1012], ["C", 0.45, 0.65, 0.1012], ["C", 0.55, 0.35, 0.1012], ["C", 0.65, 0.05, 0.1012], ["C", 0.75, 0.75, 0.1012], ["C", 0.85, 0.45, 0.1012], ["C", 0.95, 0.15, 0.1012], ["C", 0.05, 0.85, 0.1012], ["C", 0.15, 0.55, 0.1012], ["Si", 0.097, 0.1948, 0.0661], ["Si", 0.201, 0.8973, 0.068], ["Si", 0.3001, 0.5993, 0.0686], ["Si", 0.3995, 0.3014, 0.0678], ["Si", 0.5026, 0.0037, 0.0665], ["Si", 0.5995, 0.7032, 0.0688], ["Si", 0.6974, 0.3991, 0.0675], ["Si", 0.7995, 0.0998, 0.0644], ["Si", 0.9028, 0.7985, 0.0678], ["Si", 0.0005, 0.4932, 0.0681], ["C", 0.1505, 0.0424, 0.0331], ["C", 0.4494, 0.1548, 0.0326], ["C", 0.3471, 0.4516, 0.0349], ["C", 0.6473, 0.5537, 0.0369], ["C", 0.5539, 0.8527, 0.0333], ["C", 0.8562, 0.9464, 0.0299], ["C", 0.741, 0.2509, 0.0294], ["C", 0.043, 0.3416, 0.0311], ["C", 0.9542, 0.6439, 0.037], ["C", 0.2523, 0.7467, 0.0351], ["Si", 0.0199, 0.9642, 0.9969], ["Si", 0.2996, 0.099, 0.0011], ["Si", 0.2006, 0.3927, 0.0016], ["Si", 0.4946, 0.5198, 0.0037], ["Si", 0.3993, 0.8047, 0.0023], ["Si", 0.7105, 0.8723, 0.9993], ["Si", 0.5767, 0.2337, 0.9951], ["Si", 0.8824, 0.3184, 0.9957], ["Si", 0.8017, 0.5973, 0.0064], ["Si", 0.106, 0.6787, 0.0036], ["Si", 0.65, 0.0245, 0.7352], ["O", 0.0716, 0.1218, 0.5621], ["O", 0.6474, 0.4897, 0.7029], ["O", 0.8585, 0.9541, 0.4263], ["O", 0.0671, 0.9693, 0.7886], ["Si", 0.6352, 0.4473, 0.5312], ["Ti", 0.2658, 0.5562, 0.6481], ["O", 0.0587, 0.8116, 0.9771], ["O", 0.0085, 0.1962, 0.8828], ["O", 0.3545, 0.4513, 0.6924], ["O", 0.5524, 0.1624, 0.9498], ["O", 0.8616, 0.6136, 0.7478], ["Ti", 0.0242, 0.7237, 0.6659], ["O", 0.8679, 0.2402, 0.9514], ["O", 0.8468, 0.4708, 0.9779], ["O", 0.7583, 0.1013, 0.8886], ["Ti", 0.307, 0.8541, 0.591], ["O", 0.3623, 0.8093, 0.4539], ["O", 0.6333, 0.7448, 0.6317], ["O", 0.293, 0.0622, 0.6001], ["O", 0.145, 0.8121, 0.5572], ["O", 0.2353, 0.5556, 0.5204], ["O", 0.5423, 0.3885, 0.977], ["O", 0.4821, 0.7475, 0.6996], ["O", 0.4284, 0.2142, 0.6603], ["Ti", 0.2411, 0.0976, 0.54], ["O", 0.3317, 0.6504, 0.7645], ["O", 0.1638, 0.4815, 0.6068], ["O", 0.9213, 0.6381, 0.4279], ["O", 0.9502, 0.6452, 0.5543], ["O", 0.8784, 0.6015, 0.6694], ["Si", 0.7903, 0.3777, 0.8277], ["Ti", 0.091, 0.5205, 0.5548], ["Ti", 0.4928, 0.2552, 0.7874], ["O", 0.5024, 0.468, 0.5026], ["Si", 0.6746, 0.2209, 0.5959], ["O", 0.8235, 0.1533, 0.5893], ["Ti", 0.9149, 0.2215, 0.7485], ["O", 0.2509, 0.2472, 0.9778], ["O", 0.1495, 0.0553, 0.4219], ["Si", 0.1117, 0.8559, 0.8228], ["O", 0.6326, 0.3563, 0.8114], ["Si", 0.4301, 0.0911, 0.6282], ["O", 0.758, 0.7265, 0.9792], ["O", 0.8081, 0.0672, 0.7432], ["Si", 0.8131, 0.5185, 0.7082], ["O", 0.6503, 0.5702, 0.5658], ["O", 0.2211, 0.7394, 0.6349], ["Si", 0.9132, 0.09, 0.5516], ["Si", 0.8971, 0.3273, 0.4967], ["Si", 0.5591, 0.8422, 0.6658], ["O", 0.1534, 0.5382, 0.9779], ["Ti", 0.4195, 0.8094, 0.7493], ["O", 0.9425, 0.3333, 0.4485], ["Ti", 0.2333, 0.838, 0.4944], ["O", 0.1461, 0.5854, 0.6917], ["O", 0.3503, 0.9501, 0.9778], ["O", 0.8847, 0.2678, 0.8022], ["O", 0.0803, 0.1628, 0.7278], ["Si", 0.8571, 0.2293, 0.9014], ["O", 0.5858, 0.8611, 0.4276], ["Ti", 0.2565, 0.4976, 0.7432], ["O", 0.4476, 0.661, 0.9782], ["Ti", 0.1171, 0.9837, 0.735], ["O", 0.2828, 0.8744, 0.8265], ["Ti", 0.5307, 0.3864, 0.6701], ["O", 0.0871, 0.4788, 0.7695], ["O", 0.0366, 0.0458, 0.9536], ["O", 0.0178, 0.3779, 0.528], ["O", 0.0522, 0.7121, 0.8059], ["O", 0.0258, 0.8579, 0.7035], ["O", 0.7943, 0.3602, 0.8779], ["O", 0.4331, 0.9257, 0.6426], ["O", 0.2986, 0.9378, 0.7334], ["O", 0.6519, 0.5517, 0.4264], ["O", 0.4998, 0.9418, 0.8764], ["O", 0.43, 0.7216, 0.58], ["O", 0.4718, 0.522, 0.6288], ["O", 0.7717, 0.4336, 0.5033], ["O", 0.8944, 0.9236, 0.5473], ["O", 0.6488, 0.9611, 0.6876], ["O", 0.3582, 0.3646, 0.7706], ["O", 0.5633, 0.1681, 0.7413], ["Si", 0.369, 0.9984, 0.8508], ["O", 0.8653, 0.1687, 0.5095], ["O", 0.0488, 0.8941, 0.8677], ["Ti", 0.0919, 0.0424, 0.8996], ["O", 0.1196, 0.7479, 0.4567], ["O", 0.2685, 0.0665, 0.8857], ["O", 0.4423, 0.1515, 0.4267], ["O", 0.8648, 0.5248, 0.8211], ["Si", 0.9797, 0.8011, 0.5698], ["Ti", 0.3228, 0.4143, 0.4931], ["O", 0.5771, 0.9068, 0.764], ["O", 0.5665, 0.0958, 0.6], ["O", 0.6684, 0.3187, 0.6365], ["Si", 0.5549, 0.6373, 0.6007], ["O", 0.3546, 0.9291, 0.5379], ["O", 0.6838, 0.9418, 0.9552], ["O", 0.4192, 0.1176, 0.819], ["O", 0.3799, 0.4651, 0.429], ["O", 0.9648, 0.8142, 0.6191], ["O", 0.1667, 0.0063, 0.4944], ["Si", 0.9681, 0.5832, 0.786], ["O", 0.3165, 0.2607, 0.5248], ["Ti", 0.6098, 0.0334, 0.914], ["O", 0.7195, 0.2406, 0.4271], ["O", 0.1883, 0.3572, 0.4545], ["O", 0.8707, 0.3625, 0.7156], ["O", 0.6215, 0.3051, 0.5563]]}, "definitions": "The barrier for holes is the channel's valence edge less the insulator's, and that for electrons is the insulator's conduction edge less the channel's. By our own rule, the glass's valence edge passes over one filled level for every 20 anions, which in oxides usually puts it 0.2 to 0.7 eV under the highest, and with nitrogen can put it further. Its conduction edge passes over up to as many empty levels that are spread over fewer than ten atoms.", "run_times": ["r²SCAN and HSE06 on the channel's crystal in our DFT code (8 atoms): 9 s on 16 vCPUs (AMD EPYC).", "melt, quench and vibrations of the glass with PET-MAD, 6 runs (108 atoms): 1,523 to 1,794 s each on 4 vCPUs (AMD EPYC).", "r²SCAN relaxation of the glass in our DFT code, 6 runs (108 atoms): 120 to 545 s each on 16 vCPUs (AMD EPYC, Intel Xeon).", "levels of the glass in our DFT code, once with HSE06 and twice with dielectric-dependent PBE0, 6 runs (108 atoms): 301 to 599 s each on 16 vCPUs (AMD EPYC, Intel Xeon).", "melt and quench of the insulator on the channel with PET-MAD, 10 runs (240 atoms): 1,081 to 1,509 s each on 16 vCPUs (AMD EPYC).", "r²SCAN relaxation of the stack in our DFT code, 10 runs (240 atoms): 93 to 221 s each on 16 vCPUs (AMD EPYC, Intel Xeon)."]}